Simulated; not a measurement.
{"formula": "CaMnO3", "space_group": "I4/mcm", "property": "altermagnetism and spin splitting", "method": {"name": "r²SCAN+U (U = 1.7 eV on Mn)", "program": "dft", "known_error": "Its classing of a given order agreed with a second analysis for all 137 antiferromagnets in our tests, so it is as sure as the calculated order and structure."}, "notes": ["These values belong to the calculated collinear order, which may well not be the real one, and another order would have others.", "In the calculated order, spins are opposed in half of the Mn–Mn pairs at 3.69 Å and in all at 3.78 Å. The real crystal's pattern can be another.", "The remaining notes are on the crystal's structure and ground state.", "In our tests on oxides, the gap in r²SCAN with a U missed measured ones by 0.5 eV on average, and was about as often too wide as too narrow.", "r²SCAN+U can choose the wrong magnetic order, or give one to a crystal that really has none."], "caution": "The crystal's structure or ground state is in some doubt; see the notes after the results.", "structure": {"cell": {"a": 5.216, "c": 7.57}, "sites": [["Ca", "4b", 0, 0.5, 0.25], ["Mn", "4c", 0, 0, 0], ["O", "4a", 0, 0, 0.25], ["O", "8h", 0.1959, 0.6959, 0]], "relaxed_in": "r²SCAN+U (U = 1.7 eV on Mn)", "starting_structure": "a calculated one from the Open Quantum Materials Database"}, "values": {"is_altermagnet": false, "largest_spin_moment_within_a_sphere_μB": 2.52, "best_other_order_less_best_altermagnet_meV_per_magnetic_atom": -1.9}, "measured": ["Measured on CaMnO3 (perovskite, Pnma): ordered moment 2.7 μB (for Mn, 97% of Mn as Mn4+).", "Measured on CaMnO3 (perovskite, Pnma): ordered moment 2.6 μB (for Mn, neutron diffraction)."], "ground_state": {"method": "r²SCAN+U", "program": "dft", "energy_above_hull_meV_per_atom": 27, "magnetic_order": "antiferromagnetic"}, "notes_on_the_results": {"notes": ["It isn't an altermagnet, since a translation takes one spin's atoms to the other's, which makes the two spins' bands the same at every k-point. Of the orders that were searched, the best altermagnet lies 1.9 meV per Mn higher. That compares the best order of each sort on the structure and k-points of the search's rougher runs, and so leaves out what each gains by relaxing.", "The remaining notes are on the crystal's structure and ground state.", "Another structure of this formula, one from the Materials Project in space group Pnma, lies 15 meV per atom below the crystal."]}}